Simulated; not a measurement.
{"material": "amorphous Mo₅₄Fe₄₀P₆", "nominal_atomic_percent": {"Fe": 40.0, "Mo": 54.0, "P": 6.0}, "how_its_cells_were_made": "The learned potential PET-OMat-S 1.0 cooled 6 melts of about 100 atoms (starting temperature 1900 to 2300 K) at 21 to 25 K/ps, with its pressure corrected to DFT's, to 45% of their starting temperature, and then to 300 K in a few ps. VASP, in r²SCAN at one k-point, with collinear spin from a ferromagnetic start, then relaxed each glass's atoms and volume at 0 K. So fast a quench leaves more disorder than a real glass has, and the composition may really crystallise or unmix.", "cell": "Number 4 of 6. One cell's values scatter about the glass's.", "atoms_in_the_cell": {"Fe": 40, "Mo": 54, "P": 6}, "structure": {"method": "A learned potential's quench, relaxed in r²SCAN by VASP.", "cubic_cell_side_angstrom": 11.178, "positions_angstrom": {"Fe": [[1.92, 5.39, 5.33], [8.43, 6.48, 0.12], [5.46, 1.75, 10.8], [6.0, 7.0, 10.43], [2.29, 4.49, 11.16], [3.71, 2.01, 3.62], [2.03, 9.18, 6.89], [8.5, 3.86, 5.09], [5.1, 3.1, 7.56], [7.96, 10.28, 8.06], [3.55, 6.48, 10.01], [9.24, 1.04, 7.98], [4.98, 7.77, 6.07], [10.97, 7.43, 2.71], [6.95, 4.38, 6.9], [3.41, 1.54, 8.16], [3.92, 10.87, 10.28], [9.53, 5.6, 2.02], [4.03, 3.11, 1.16], [4.41, 5.67, 0.94], [10.97, 5.75, 0.21], [4.63, 1.13, 5.98], [5.95, 2.08, 2.18], [7.89, 0.35, 10.04], [6.19, 9.76, 10.03], [0.19, 8.26, 8.32], [9.13, 5.65, 6.53], [0.31, 3.89, 9.77], [6.22, 11.04, 0.86], [5.13, 4.48, 2.87], [2.83, 7.69, 5.25], [5.36, 9.41, 2.51], [9.29, 10.44, 0.41], [9.18, 4.09, 10.85], [8.06, 1.76, 3.86], [1.2, 6.25, 9.58], [8.88, 8.18, 1.86], [1.83, 10.86, 8.62], [6.59, 8.25, 8.25], [10.86, 9.84, 2.14]], "Mo": [[5.86, 3.06, 4.78], [10.04, 2.9, 2.73], [10.28, 1.71, 10.36], [1.05, 9.36, 4.4], [0.07, 7.28, 5.87], [2.63, 4.24, 8.41], [1.14, 10.93, 0.16], [8.09, 10.69, 2.62], [2.42, 9.05, 2.07], [7.58, 5.6, 9.05], [7.68, 4.1, 2.68], [1.11, 2.86, 4.35], [10.54, 0.43, 4.08], [1.67, 0.34, 2.98], [10.77, 4.99, 4.32], [9.59, 9.03, 4.3], [6.57, 6.8, 2.0], [4.25, 5.26, 5.69], [10.55, 10.47, 9.31], [6.05, 10.09, 6.42], [9.03, 8.28, 7.0], [9.41, 3.59, 8.1], [2.38, 1.92, 10.31], [0.43, 4.56, 7.03], [3.81, 10.02, 4.55], [1.47, 2.38, 1.46], [2.06, 6.73, 1.09], [3.01, 3.05, 5.97], [3.78, 0.41, 1.5], [8.61, 8.51, 9.9], [8.4, 10.92, 5.52], [4.72, 4.1, 9.93], [10.88, 10.37, 6.65], [6.46, 5.81, 4.64], [10.14, 2.19, 5.82], [0.69, 1.92, 7.93], [5.95, 0.31, 4.02], [4.33, 7.18, 3.33], [4.21, 8.75, 8.64], [8.74, 6.64, 4.15], [2.69, 4.61, 2.98], [7.42, 2.74, 9.29], [6.8, 8.66, 4.32], [2.04, 8.71, 10.05], [7.29, 1.77, 6.57], [11.01, 8.25, 0.05], [4.3, 8.44, 0.47], [8.11, 1.86, 0.91], [5.69, 0.57, 8.49], [2.51, 6.84, 7.55], [6.61, 4.35, 0.44], [10.04, 6.19, 9.01], [1.87, 0.62, 5.83], [5.07, 5.98, 8.09]], "P": [[10.53, 0.88, 1.56], [0.51, 4.55, 1.93], [3.72, 10.63, 7.12], [7.02, 8.86, 0.77], [7.14, 6.8, 6.69], [1.72, 6.87, 3.57]]}}, "density": {"method": "The volume that VASP's r²SCAN gave after the learned potential's quench.", "known_error": "Against 31 measured amorphous metals it was 3% high on average, and its root-mean-square error in a change was 9%.", "g_per_cm3": 9.04}}